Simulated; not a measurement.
{"formula": "BiMnWO6", "space_group": "Cc", "property": "Bader charges", "method": {"name": "r²SCAN+U (U = 1.7 eV on Mn and 3 eV on W), with Bader's analysis of the density", "program": "our DFT code", "known_error": "In our tests on over 100 crystals, our DFT code's and VASP's mean charges of an element differed by 0.01 e in the median, and by about 0.3 e at most, in perchlorates, where our DFT code's match a calculation with all the electrons."}, "notes": ["Sites are numbered by element in the order of the structure's list, and are given only where an element's atoms differ by 0.05 e or more.", "A Bader charge is not an oxidation state: in a salt it's usually smaller, and in an alloy it also counts how the atoms share the space.", "Our own script averages the atoms' charges, and gives any maximum of the density on a bond between two like atoms of a non-metal or metalloid to those atoms.", "The values leave out spin–orbit coupling.", "The remaining notes are on the crystal's structure and ground state.", "In our tests on oxides, the gap in r²SCAN with a U missed measured ones by 0.5 eV on average, and was about as often too wide as too narrow.", "r²SCAN+U can choose the wrong magnetic order, or give one to a crystal that really has none.", "With a U, an order of the d orbitals can distort a crystal far more than it really does."], "caution": "The crystal's structure or ground state is in some doubt; see the notes after the results.", "structure": {"cell": {"a": 5.125, "b": 9.182, "c": 9.994, "beta": 91.13}, "sites": [["Bi", "4a", 0, 0.0062, 0], ["Mn", "4a", 0.0066, 0.3346, 0.2725], ["W", "4a", 0.0079, 0.336, 0.7559], ["O", "4a", 0.1242, 0.4787, 0.6452], ["O", "4a", 0.1843, 0.186, 0.6688], ["O", "4a", 0.1847, 0.1939, 0.1653], ["O", "4a", 0.2948, 0.3322, 0.883], ["O", "4a", 0.3233, 0.3172, 0.3754], ["O", "4a", 0.363, 0.0024, 0.3646]], "relaxed_in": "r²SCAN+U (U = 1.7 eV on Mn and 3 eV on W)", "starting_structure": "a calculated one from the Alexandria database"}, "values": {"mean_charges_e": {"Bi": 2.11, "Mn": 1.85, "W": 3.18, "O": -1.19}, "charges_of_unlike_sites_e": {"O1": -1.15, "O2": -1.16, "O3": -1.16, "O4": -1.22, "O5": -1.22, "O6": -1.23}, "mean_basin_volumes_Å3": {"Bi": 18.2, "Mn": 7.9, "W": 8.6, "O": 13.8}}, "ground_state": {"method": "r²SCAN+U", "program": "our DFT code", "energy_above_hull_meV_per_atom": 47, "magnetic_order": "ferromagnetic", "kind_of_order_is_decided_in_this_method": false}, "notes_on_the_results": {"notes": ["The remaining notes are on the crystal's structure and ground state.", "The crystal's relaxation began in space group P-31c with 18 atoms in the primitive cell, and didn't keep that symmetry.", "The magnetic order is undecided, since the lowest states are too close to rank with confidence.", "The gap depends on the order: in r²SCAN+U and on the same k-points, another state, with opposed spins and no net moment, has a gap that is 0.14 eV wider."]}, "run_times": {"this_property": ["Our DFT code, r²SCAN+U single point with Bader charges (18 atoms, 192 k-points, spin-polarised): 71 s on 16 vCPUs (AMD EPYC)."]}}